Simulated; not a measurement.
{"formula": "Fe2TeSe", "space_group": "P4mm", "property": "electric field gradients and quadrupole couplings", "method": {"name": "r²SCAN+rVV10", "program": "dft", "known_error": "In our tests on 74 crystals, none a known magnet or with a U, 83 quadrupole couplings lay typically 10% from the measured ones, but small ones can be far off, and in four salts with nearly degenerate d orbitals Fe's Mössbauer splittings were mostly 1.6 to 3 times too large."}, "notes": ["The gradients are for atoms at rest. Vzz is the tensor's principal value of largest size. A site's number counts its element's sites in the structure's order.", "Spin–orbit coupling is left out, which can move the gradients at and beside Te. In our tests it moved some heavy elements' by next to nothing, and Bi's in Bi₂Se₃ by over half.", "The gradients are those of the magnetic state, whose order, uneven filling of the orbitals or slight distortion can give a site a gradient or an asymmetry that the structure's symmetry forbids. Where it makes a site's atoms differ, the largest is given.", "The remaining notes are on the crystal's structure and ground state.", "In square sheets of Fe in tetrahedra, r²SCAN gives moments that are too large, and often a gap. Real crystals with such sheets are mostly metals, with smaller moments or, as in FeSe and LiFeAs, no magnetic order.", "r²SCAN+rVV10 can choose the wrong magnetic order, or give one to a crystal that really has none."], "caution": "Some of these results are doubtful; see the notes after them.", "structure": {"cell": {"a": 5.469, "c": 6.096}, "sites": [["Fe", "4d", 0.2671, 0.2671, 0.6122], ["Te", "1a", 0, 0, 0.3409], ["Te", "1b", 0.5, 0.5, 0.2918], ["Se", "2c", 0.5, 0, 0.8534]], "relaxed_in": "r²SCAN+rVV10", "starting_structure": "a calculated one from the Alexandria database"}, "values": {"sites": {"Fe": {"Vzz_1e21_V_per_m2": 4.63, "asymmetry": 0.8, "Vzz_axis": "at 59° to its shortest bond (to Se)"}, "Te1": {"Vzz_1e21_V_per_m2": -5.2, "asymmetry": 0.0}, "Te2": {"Vzz_1e21_V_per_m2": 9.11, "asymmetry": 0.0}, "Se": {"Vzz_1e21_V_per_m2": 4.69, "asymmetry": 0.61}}}, "ground_state": {"method": "r²SCAN+rVV10", "program": "dft", "energy_above_hull_meV_per_atom": 0, "magnetic_order": "antiferromagnetic"}, "notes_on_the_results": {"notes": ["By Löwdin's projections, Fe's d orbitals hold 6.61 electrons, and dxy + dx²−y² − (dxz + dyz)/2 − dz² is +0.15, with z along the axis of Vzz. These counts move charge from anions to cations, so they compare only between sites with like neighbours, and to about 0.03 electron. A positive imbalance makes Vzz more positive, but uneven p orbitals, which aren't counted, often outweigh it.", "Where the asymmetry is near 1, Vzz's sign and axis say little.", "The remaining notes are on the crystal's structure and ground state.", "The crystal's relaxation began in space group P4mm with 4 atoms in the primitive cell, and didn't keep that symmetry."]}, "run_times": {"this_property": ["r²SCAN+rVV10 single point with electric field gradients, 2 runs (16 atoms, spin-polarised): 52 s (250 k-points) and 69 s (504 k-points) on 16 vCPUs (AMD EPYC).", "r²SCAN+rVV10 single point (16 atoms, 784 k-points, spin-polarised): 2.3 min on 16 vCPUs (AMD EPYC).", "Together these used 70 vCPU-minutes."]}}